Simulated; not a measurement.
{"formula": "Mg5CrSe6", "space_group": "C2/m", "property": "relaxed structure and formation energy", "method": {"name": "r²SCAN", "program": "dft", "known_error": "On compounds other than oxides and halides in our tests, it missed measured formation enthalpies by 0.06 eV per atom and volumes by 1.6% on average. Its competing phases and elements may have used any of our builds. Put on one zero, their energies agreed within 0.13 meV per atom in nine of ten, but about one magnetic run in fifty ended in another state."}, "notes": ["A learned potential took the relaxation's first steps, and DFT finished it. No distortion of lower symmetry was looked for, except any that an order of spins or orbitals brings, so the crystal may be unstable against one.", "The hull is built from a list of measured and predicted phases of these elements, in the same method. Most of those were relaxed by a learned potential and then loosely by DFT, which in a few left the potential's cell as it was.", "In our tests the cohesive energies of 22 transition metals missed by 0.4 eV per atom on average, and a compound carries its elements' errors in proportion.", "A label such as Mg1 counts that element's sites, in the structure's order.", "The formation energy is relative to hcp Mg, antiferromagnetic bcc Cr and trigonal Se.", "Our list of phases has no other structure of this formula, so none was compared.", "Its gap is called direct or indirect in the zone of the magnetic cell, which is twice as large as the crystal's primitive cell and folds its bands.", "r²SCAN can choose the wrong magnetic order, or give one to a crystal that really has none.", "r²SCAN puts the magnetic metals Cr, Fe and Co too low in energy beside many of their compounds, so this crystal's energy above the hull may be too high."], "caution": "Some of these results are doubtful; see the notes after them.", "values": {"formation_energy_eV_per_atom": -1.303, "energy_above_hull_meV_per_atom": 45, "cohesive_energy_eV_per_atom": 3.57, "band_gap_eV": 0.33, "gap_is_direct": false, "least_direct_gap_eV": 0.45, "density_g_per_cm3": 4.41, "volume_Å3_per_atom": 20.33, "magnetic_order": "antiferromagnetic", "kind_of_order_is_decided_in_this_method": true, "net_moment_μB_per_formula_unit": 0.0, "dimensions_of_bonding": 3, "is_polar": false, "nearest_neighbours_Å": {"Cr–Se": 2.6, "Mg–Se": 2.69}, "neighbours": {"Mg1": "6 Se (4 at 2.72 and 2 at 2.80 Å) [MgSe₆ octahedron]", "Mg2": "6 Se (2 at 2.71, 2 at 2.73 and 2 at 2.75 Å) [MgSe₆ octahedron]", "Mg3": "6 Se (2 at 2.69, 2 at 2.75 and 2 at 2.76 Å) [MgSe₆ octahedron]", "Cr": "6 Se (2 at 2.60 and 4 at 2.75 Å) [CrSe₆ octahedron]", "Se1": "1 Cr at 2.60 Å and 5 Mg (2 at 2.75, 2 at 2.76 and 1 at 2.80 Å)", "Se2": "5 Mg at 2.69 to 2.75 Å and 1 Cr at 2.75 Å"}, "shortest_distances_of_other_pairs_Å": {"Mg–Mg": 3.83, "Mg–Cr": 3.85}, "lowest_mixture_of_other_formulas": [{"formula": "MgSe", "space_group": "P6_3mc", "share_of_atoms": 0.833, "formation_energy_eV_per_atom": -1.473, "structure_is_from": "the Materials Project"}, {"formula": "Cr3Se4", "space_group": "C2/m", "share_of_atoms": 0.146, "formation_energy_eV_per_atom": -0.826, "structure_is_from": "the Materials Project"}, {"formula": "Cr", "share_of_atoms": 0.021}], "energy_above_that_mixture_meV_per_atom": 45}, "structure": {"cell": {"a": 6.655, "b": 11.627, "c": 6.652, "beta": 108.62}, "sites": [["Mg", "2a", 0, 0, 0], ["Mg", "4g", 0, 0.3332, 0], ["Mg", "4h", 0, 0.1682, 0.5], ["Cr", "2d", 0, 0.5, 0.5], ["Se", "4i", 0.2593, 0, 0.741], ["Se", "8j", 0.2543, 0.3341, 0.7522]], "relaxed_in": "r²SCAN", "before_relaxation": {"source": "a calculated one from the Alexandria database", "space_group": "C2/m", "cell": {"a": 6.713, "b": 11.647, "c": 6.713, "beta": 109.47}, "sites": [["Mg", "2a", 0, 0, 0], ["Mg", "4g", 0, 0.334, 0], ["Mg", "4h", 0, 0.1669, 0.5], ["Cr", "2d", 0, 0.5, 0.5], ["Se", "4i", 0.2548, 0, 0.7443], ["Se", "8j", 0.2483, 0.3359, 0.7484]]}}, "notes_on_the_results": {"notes": ["Through their 6 Se, Mg1 and Mg2 each share edges with 10 Mg and 2 Cr, and corners with 4 Mg (Mg–Se–Mg 176 to 179°) and 2 Cr. Through its 6 Se, Mg3 shares edges with 9 Mg and 3 Cr, and corners with 6 Mg (Mg–Se–Mg 176 to 179°). Through its 6 Se, Cr shares edges with 12 Mg, and corners with 6 Mg.", "The MgSe in the mixture lies 11 meV per atom below a measured form, which is in space group Fm-3m (COD 9008673).", "Without a U, the gap in r²SCAN of a compound with moments on an open d shell can be several times too narrow."]}, "run_times": {"relaxation_and_ground_state": ["The learned potential PET-OMat, first guess at the structure, which DFT may not use (12 atoms): 12 s on 4 vCPUs (Intel Xeon).", "r²SCAN single point (12 atoms, 36 k-points, spin-polarised): 21 s on 4 vCPUs (AMD EPYC).", "r²SCAN single point, 9 runs (spin-polarised): from 14 s (12 atoms, 192 k-points, light settings) to 62 s (24 atoms, 256 k-points) on 16 vCPUs (AMD EPYC), summing to 4.1 min.", "r²SCAN relaxation (12 atoms, 192 k-points, spin-polarised, 5 steps): 29 s on 16 vCPUs (AMD EPYC).", "r²SCAN single point with band energies, 3 runs (24 atoms, 256 k-points, spin-polarised): from 71 s (bands at 34 k-points) to 1.7 min (bands at 78 k-points) on 16 vCPUs (AMD EPYC), summing to 4.3 min.", "Together these used 2.4 vCPU-hours."]}}